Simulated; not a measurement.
{"material": "CuZn(110) on B-ended MoB₂(0001) (rhombohedral MoB₂ structure)", "family": "metal films on borides", "design": {"metal": "CuZn(110)", "substrate": "MoB2(0001):B"}, "interface": "CuZn(110) on B-ended MoB₂(0001) (rhombohedral MoB₂ structure)", "metal_structure": "caesium chloride", "model": "A clean film on a clean face, at 0 K. It is strained to a common cell with at least six of its atoms to a layer, and never to a smaller one or a multiple of that, even where the two lattices match, so it usually meets the face at many different sites. The work of adhesion is the work to part them, or twice the metal's surface energy if that is less. The contact angle follows from it by the Young–Dupré equation.", "method": "r²SCAN+rVV10 with PAW at 450 eV, in the DFT code. The learned potential PET-MAD searched for the face's reconstruction and the film's placing, and DFT relaxed the lowest that it found, with the ceramic's lower half held and the film's outer layers rigid. There is no dipole correction. Each material's crystal and surface energy, and an insulator's band edges, were calculated once beforehand, and aren't among this design's timed runs.", "check_against_measurements": {"summary": "The work of adhesion was compared with published wetting, mostly read at second hand (Samsonov 1973, Passerone 2006 and 2007, and others). Nearly all is of liquid drops, whose works were divided by 0.78, the median ratio of the liquids' measured tensions to the calculated surface energies. On 18 pairs, changes were 1.21 J/m² off, against 1.36 for predicting none. All 18 were calculated to wet fully, though 13 were measured at over 90°, perhaps on oxidised faces. Each value is then twice the metal's surface energy, whatever the substrate. With one disputed pair, Cu on TiB₂, the method is no better than predicting no change. The height is unchecked. Those pairs are all on TiB₂, ZrB₂ and HfB₂, so the other borides are unchecked, as are films of Sb, Bi and compounds.", "properties": {"work of adhesion": {"bar": "missed, with an error in a change of 1.21 J/m² where at most 0.45 was allowed, and 55% of signs right where 80% were needed", "least_change_taken_as_resolved": "1.3 J/m²"}}}, "known_limit": "The work to part is the strained film's, while the metal's surface energy is the unstrained one. The contact angle, the cap on the work of adhesion and any interface energy therefore mix the two, and may be biased where the strain changes the film's area by over 5%, as it does in this cell. The size of that bias wasn't calculated.", "warnings": ["This face's ending names its highest atoms, or an ionic crystal's highest cation, which needn't make up its whole outer plane.", "The film is perfectly ordered, and none of its elements is let gather at a face. Its contact angle is only formal."], "work_of_adhesion_J_per_m2": 2.91, "work_to_part_J_per_m2": 2.91, "work_to_part_before_sides_relax_J_per_m2": 3.05, "work_to_part_by_PET_MAD_J_per_m2": 2.3, "given_back_as_sides_relax_J_per_m2": {"film": 0.1, "ceramic": 0.05}, "contact_angle_degrees": 37, "metal_surface_energy_J_per_m2": 1.61, "ceramic_surface_energy_mean_of_both_faces_J_per_m2": 3.67, "first_layer_above_highest_ceramic_atom_angstrom": 1.98, "first_layer_to_nearest_ceramic_atom": {"Cu–B": {"least_angstrom": 2.09, "mean_angstrom": 2.16, "film_atoms": 6, "film_atoms_near_the_least": 6, "near_means_within_angstrom": 0.35}, "Cu–Mo": {"least_angstrom": 3.6, "mean_angstrom": 3.83, "film_atoms": 6, "film_atoms_near_the_least": 5, "near_means_within_angstrom": 0.35}, "Zn–B": {"least_angstrom": 2.15, "mean_angstrom": 2.22, "film_atoms": 6, "film_atoms_near_the_least": 6, "near_means_within_angstrom": 0.35}, "Zn–Mo": {"least_angstrom": 3.64, "mean_angstrom": 3.86, "film_atoms": 6, "film_atoms_near_the_least": 5, "near_means_within_angstrom": 0.35}}, "in_the_top_angstrom_of_a_cell_of_the_bare_face": "2 B", "area_angstrom2": 78.4, "film_principal_strains": [0.0569, 0.0356], "angle_as_laid_between_film_shortest_in_plane_bond_and_face_shortest_repeat_degrees": 19.1, "k_mesh": [5, 2, 1], "crystals": ["MoB₂ is indexed in R-3m, with a = 3.010 Å, c = 20.848 Å, as DFT relaxed it. It started from the Materials Project's entry mp-2331, which PET-MAD relaxed first.", "CuZn is indexed in Pm-3m, with a = 2.906 Å, as DFT relaxed it. It started from the Crystallography Open Database's entry 9008814, which PET-MAD relaxed first."], "structure_relaxed_by_PET_MAD": {"cell_angstrom": [[4.514, 2.606, 0.0], [-7.524, 13.032, 0.0], [0.0, 0.0, 31.33]], "elements": ["B", "B", "B", "B", "B", "B", "B", "B", "B", "B", "B", "B", "B", "B", "B", "B", "B", "B", "B", "B", "Mo", "Mo", "Mo", "Mo", "Mo", "Mo", "Mo", "Mo", "Mo", "Mo", "B", "B", "B", "B", "B", "B", "B", "B", "B", "B", "B", "B", "B", "B", "B", "B", "B", "B", "B", "B", "Mo", "Mo", "Mo", "Mo", "Mo", "Mo", "Mo", "Mo", "Mo", "Mo", "B", "B", "B", "B", "B", "B", "B", "B", "B", "B", "B", "B", "B", "B", "B", "B", "B", "B", "B", "B", "Mo", "Mo", "Mo", "Mo", "Mo", "Mo", "Mo", "Mo", "Mo", "Mo", "B", "B", "B", "B", "B", "B", "B", "B", "B", "B", "B", "B", "B", "B", "B", "B", "B", "B", "B", "B", "Mo", "Mo", "Mo", "Mo", "Mo", "Mo", "Mo", "Mo", "Mo", "Mo", "Zn", "Zn", "Zn", "Zn", "Zn", "Zn", "Cu", "Cu", "Cu", "Cu", "Cu", "Cu", "Zn", "Zn", "Zn", "Zn", "Zn", "Zn", "Cu", "Cu", "Cu", "Cu", "Cu", "Cu", "Zn", "Zn", "Zn", "Zn", "Zn", "Zn", "Cu", "Cu", "Cu", "Cu", "Cu", "Cu", "Zn", "Zn", "Zn", "Zn", "Zn", "Zn", "Cu", "Cu", "Cu", "Cu", "Cu", "Cu"], "positions_angstrom": [[-4.515, 9.531, 17.857], [-3.005, 12.153, 17.723], [-3.006, 6.955, 17.856], [-1.516, 9.572, 17.778], [-1.509, 4.346, 17.714], [0.008, 6.934, 17.842], [-0.006, 1.758, 17.844], [1.505, 4.331, 17.852], [-6.011, 12.141, 17.814], [-4.509, 14.77, 17.807], [-1.509, 13.012, 17.752], [-4.492, 13.014, 17.833], [-0.004, 10.424, 17.732], [-3.006, 10.423, 17.773], [1.513, 7.811, 17.777], [-1.506, 7.821, 17.817], [3.015, 5.22, 17.8], [-0.013, 5.196, 17.791], [-3.013, 15.638, 17.817], [1.506, 2.611, 17.724], [-1.505, 11.292, 16.181], [-4.518, 11.296, 16.175], [-0.006, 8.688, 16.187], [-3.011, 8.678, 16.172], [1.504, 6.086, 16.179], [-1.501, 6.094, 16.185], [3.009, 3.475, 16.181], [0.001, 3.474, 16.185], [-3.008, 13.914, 16.189], [-6.029, 13.903, 16.19], [-1.507, 13.037, 14.604], [-4.519, 13.034, 14.618], [-0.001, 10.422, 14.604], [-3.015, 10.42, 14.607], [1.504, 7.822, 14.612], [-1.508, 7.82, 14.609], [3.008, 5.211, 14.611], [-0.003, 5.216, 14.608], [-3.013, 15.642, 14.612], [1.504, 2.606, 14.609], [-1.509, 11.294, 13.971], [-4.518, 11.297, 13.972], [-0.004, 8.688, 13.972], [-3.013, 8.686, 13.97], [1.503, 6.084, 13.973], [-1.507, 6.084, 13.976], [3.006, 3.475, 13.974], [-0.004, 3.476, 13.974], [-3.014, 13.904, 13.977], [-6.024, 13.902, 13.977], [-6.02, 10.427, 12.392], [-4.514, 13.034, 12.394], [-4.514, 7.819, 12.39], [-3.009, 10.426, 12.391], [-3.009, 5.214, 12.392], [-1.504, 7.82, 12.391], [-1.504, 2.607, 12.392], [0.001, 5.214, 12.393], [0.0, 0.001, 12.393], [1.506, 2.607, 12.393], [-1.505, 11.294, 10.839], [-4.514, 11.294, 10.839], [0.0, 8.688, 10.839], [-3.01, 8.688, 10.839], [1.505, 6.082, 10.839], [-1.505, 6.082, 10.839], [3.01, 3.475, 10.839], [0.0, 3.475, 10.839], [-3.01, 13.901, 10.839], [1.505, 0.869, 10.839], [-4.514, 9.557, 10.789], [-3.01, 12.163, 10.789], [-3.01, 6.95, 10.789], [-1.505, 9.557, 10.789], [-1.505, 4.344, 10.789], [0.0, 6.95, 10.789], [0.0, 1.738, 10.789], [1.505, 4.344, 10.789], [-6.019, 12.163, 10.789], [3.01, 1.738, 10.789], [-6.019, 10.425, 9.233], [-4.514, 13.032, 9.233], [-4.514, 7.819, 9.233], [-3.009, 10.425, 9.233], [-3.009, 5.212, 9.233], [-1.504, 7.819, 9.233], [-1.504, 2.606, 9.233], [0.0, 5.212, 9.233], [-7.524, 13.032, 9.233], [1.505, 2.606, 9.233], [-4.514, 9.557, 7.6], [-3.01, 12.163, 7.6], [-3.01, 6.95, 7.6], [-1.505, 9.557, 7.6], [-1.505, 4.344, 7.6], [0.0, 6.95, 7.6], [0.0, 1.737, 7.6], [1.505, 4.344, 7.6], [-6.019, 12.163, 7.6], [-4.514, 14.769, 7.6], [-6.019, 10.426, 6.978], [-4.514, 13.032, 6.978], [-4.514, 7.819, 6.978], [-3.01, 10.426, 6.978], [-3.01, 5.213, 6.978], [-1.505, 7.819, 6.978], [-1.505, 2.606, 6.978], [0.0, 5.213, 6.978], [-0.0, -0.0, 6.978], [1.505, 2.606, 6.978], [-4.514, 9.557, 5.5], [-3.01, 12.163, 5.5], [-3.01, 6.95, 5.5], [-1.505, 9.557, 5.5], [-1.505, 4.344, 5.5], [0.0, 6.95, 5.5], [0.0, 1.737, 5.5], [1.505, 4.344, 5.5], [-6.019, 12.163, 5.5], [-4.514, 14.769, 5.5], [-1.48, 4.53, 19.876], [1.365, 2.954, 19.834], [0.424, 8.17, 19.744], [-5.328, 10.648, 19.797], [-2.423, 9.819, 19.857], [-3.576, 14.961, 19.889], [0.866, 5.462, 19.72], [-1.008, 1.977, 19.836], [-2.018, 7.218, 19.848], [-3.2, 12.271, 19.84], [-4.529, 8.188, 19.801], [-5.631, 13.202, 19.689], [-0.427, 6.529, 21.729], [2.228, 5.378, 21.808], [-3.217, 8.003, 21.854], [-4.302, 13.178, 21.827], [-1.529, 11.678, 21.748], [-6.954, 14.331, 21.723], [0.05, 3.914, 21.761], [-4.752, 15.865, 21.847], [-2.737, 5.445, 21.812], [-3.846, 10.571, 21.775], [-0.864, 9.127, 21.69], [-6.493, 11.73, 21.736], [-1.413, 4.557, 23.774], [1.346, 3.254, 23.774], [0.342, 8.467, 23.774], [-5.175, 11.073, 23.774], [-2.416, 9.77, 23.774], [-3.42, 14.983, 23.774], [0.844, 5.86, 23.774], [-0.912, 1.951, 23.774], [-1.915, 7.164, 23.774], [-2.918, 12.376, 23.774], [-4.674, 8.467, 23.774], [-5.677, 13.68, 23.774], [-0.536, 6.512, 25.83], [2.223, 5.209, 25.83], [-3.294, 7.815, 25.83], [-4.298, 13.028, 25.83], [-1.539, 11.725, 25.83], [-7.056, 14.331, 25.83], [-0.034, 3.906, 25.83], [-4.799, 15.634, 25.83], [-2.793, 5.209, 25.83], [-3.796, 10.422, 25.83], [-1.037, 9.118, 25.83], [-6.555, 11.725, 25.83]]}, "structure_relaxed_by_DFT": {"cell_angstrom": [[4.514, 2.606, 0.0], [-7.524, 13.032, 0.0], [0.0, 0.0, 31.33]], "elements": ["B", "B", "B", "B", "B", "B", "B", "B", "B", "B", "B", "B", "B", "B", "B", "B", "B", "B", "B", "B", "Mo", "Mo", "Mo", "Mo", "Mo", "Mo", "Mo", "Mo", "Mo", "Mo", "B", "B", "B", "B", "B", "B", "B", "B", "B", "B", "B", "B", "B", "B", "B", "B", "B", "B", "B", "B", "Mo", "Mo", "Mo", "Mo", "Mo", "Mo", "Mo", "Mo", "Mo", "Mo", "B", "B", "B", "B", "B", "B", "B", "B", "B", "B", "B", "B", "B", "B", "B", "B", "B", "B", "B", "B", "Mo", "Mo", "Mo", "Mo", "Mo", "Mo", "Mo", "Mo", "Mo", "Mo", "B", "B", "B", "B", "B", "B", "B", "B", "B", "B", "B", "B", "B", "B", "B", "B", "B", "B", "B", "B", "Mo", "Mo", "Mo", "Mo", "Mo", "Mo", "Mo", "Mo", "Mo", "Mo", "Zn", "Zn", "Zn", "Zn", "Zn", "Zn", "Cu", "Cu", "Cu", "Cu", "Cu", "Cu", "Zn", "Zn", "Zn", "Zn", "Zn", "Zn", "Cu", "Cu", "Cu", "Cu", "Cu", "Cu", "Zn", "Zn", "Zn", "Zn", "Zn", "Zn", "Cu", "Cu", "Cu", "Cu", "Cu", "Cu", "Zn", "Zn", "Zn", "Zn", "Zn", "Zn", "Cu", "Cu", "Cu", "Cu", "Cu", "Cu"], "positions_angstrom": [[-4.515, 9.539, 17.82], [-2.999, 12.157, 17.71], [-3.003, 6.96, 17.825], [-1.514, 9.568, 17.759], [-1.499, 4.343, 17.664], [0.01, 6.939, 17.796], [-0.007, 1.754, 17.815], [1.506, 4.34, 17.823], [-6.008, 12.152, 17.768], [-4.507, 14.776, 17.769], [-1.496, 13.021, 17.714], [-4.491, 13.022, 17.815], [-0.004, 10.43, 17.711], [-3.001, 10.426, 17.764], [1.521, 7.815, 17.752], [-1.505, 7.816, 17.787], [3.02, 5.218, 17.785], [-0.0, 5.203, 17.751], [-3.011, 15.637, 17.794], [1.504, 2.616, 17.691], [-1.498, 11.297, 16.177], [-4.51, 11.289, 16.173], [-0.007, 8.691, 16.19], [-3.012, 8.678, 16.172], [1.505, 6.076, 16.178], [-1.492, 6.1, 16.184], [3.007, 3.473, 16.178], [0.013, 3.473, 16.181], [-2.997, 13.909, 16.19], [-6.028, 13.905, 16.196], [-1.501, 13.037, 14.606], [-4.516, 13.038, 14.617], [0.001, 10.424, 14.607], [-3.008, 10.423, 14.605], [1.505, 7.826, 14.614], [-1.503, 7.823, 14.61], [3.011, 5.212, 14.609], [0.004, 5.218, 14.606], [-3.009, 15.641, 14.614], [1.507, 2.607, 14.609], [-1.504, 11.294, 13.986], [-4.51, 11.3, 13.992], [0.002, 8.688, 14.001], [-3.007, 8.687, 13.989], [1.508, 6.086, 13.995], [-1.504, 6.083, 13.995], [3.013, 3.476, 13.992], [0.001, 3.476, 13.989], [-3.011, 13.902, 13.996], [-6.017, 13.9, 14.006], [-6.02, 10.426, 12.389], [-4.513, 13.032, 12.386], [-4.514, 7.82, 12.387], [-3.008, 10.426, 12.384], [-3.008, 5.213, 12.387], [-1.504, 7.82, 12.386], [-1.503, 2.606, 12.386], [0.001, 5.213, 12.388], [0.0, 0.0, 12.388], [1.506, 2.608, 12.391], [-1.505, 11.294, 10.839], [-4.514, 11.294, 10.839], [0.0, 8.688, 10.839], [-3.01, 8.688, 10.839], [1.505, 6.082, 10.839], [-1.505, 6.082, 10.839], [3.01, 3.475, 10.839], [0.0, 3.475, 10.839], [-3.01, 13.901, 10.839], [1.505, 0.869, 10.839], [-4.514, 9.557, 10.789], [-3.01, 12.163, 10.789], [-3.01, 6.95, 10.789], [-1.505, 9.557, 10.789], [-1.505, 4.344, 10.789], [0.0, 6.95, 10.789], [0.0, 1.738, 10.789], [1.505, 4.344, 10.789], [-6.019, 12.163, 10.789], [3.01, 1.738, 10.789], [-6.019, 10.425, 9.233], [-4.514, 13.032, 9.233], [-4.514, 7.819, 9.233], [-3.009, 10.425, 9.233], [-3.009, 5.212, 9.233], [-1.504, 7.819, 9.233], [-1.504, 2.606, 9.233], [0.0, 5.212, 9.233], [-7.524, 13.032, 9.233], [1.505, 2.606, 9.233], [-4.514, 9.557, 7.6], [-3.01, 12.163, 7.6], [-3.01, 6.95, 7.6], [-1.505, 9.557, 7.6], [-1.505, 4.344, 7.6], [0.0, 6.95, 7.6], [0.0, 1.737, 7.6], [1.505, 4.344, 7.6], [-6.019, 12.163, 7.6], [-4.514, 14.769, 7.6], [-6.019, 10.426, 6.978], [-4.514, 13.032, 6.978], [-4.514, 7.819, 6.978], [-3.01, 10.426, 6.978], [-3.01, 5.213, 6.978], [-1.505, 7.819, 6.978], [-1.505, 2.606, 6.978], [0.0, 5.213, 6.978], [0.0, -0.0, 6.978], [1.505, 2.606, 6.978], [-4.514, 9.557, 5.5], [-3.01, 12.163, 5.5], [-3.01, 6.95, 5.5], [-1.505, 9.557, 5.5], [-1.505, 4.344, 5.5], [0.0, 6.95, 5.5], [0.0, 1.737, 5.5], [1.505, 4.344, 5.5], [-6.019, 12.163, 5.5], [-4.514, 14.769, 5.5], [-1.533, 4.513, 19.861], [1.391, 2.932, 19.818], [0.458, 8.089, 19.748], [-5.362, 10.573, 19.779], [-2.445, 9.815, 19.872], [-3.588, 14.973, 19.874], [0.788, 5.409, 19.724], [-1.011, 2.009, 19.839], [-2.035, 7.247, 19.84], [-3.218, 12.256, 19.838], [-4.531, 8.112, 19.786], [-5.622, 13.12, 19.69], [-0.458, 6.473, 21.712], [2.167, 5.372, 21.791], [-3.228, 8.03, 21.838], [-4.314, 13.187, 21.818], [-1.544, 11.606, 21.724], [-6.92, 14.287, 21.688], [0.006, 3.814, 21.722], [-4.746, 15.901, 21.823], [-2.75, 5.443, 21.814], [-3.906, 10.589, 21.766], [-0.84, 9.066, 21.671], [-6.514, 11.677, 21.712], [-1.417, 4.565, 23.741], [1.342, 3.262, 23.741], [0.339, 8.475, 23.741], [-5.179, 11.081, 23.741], [-2.42, 9.778, 23.741], [-3.423, 14.991, 23.741], [0.841, 5.868, 23.741], [-0.915, 1.959, 23.741], [-1.918, 7.171, 23.741], [-2.921, 12.384, 23.741], [-4.677, 8.475, 23.741], [-5.68, 13.687, 23.741], [-0.539, 6.52, 25.796], [2.22, 5.217, 25.796], [-3.298, 7.823, 25.796], [-4.301, 13.036, 25.796], [-1.542, 11.733, 25.796], [-7.06, 14.339, 25.796], [-0.037, 3.913, 25.796], [-4.802, 15.642, 25.796], [-2.796, 5.217, 25.796], [-3.799, 10.429, 25.796], [-1.04, 9.126, 25.796], [-6.558, 11.733, 25.796]]}, "run_times": ["search of a film's placings with PET-MAD (168 atoms): 124 s on 16 vCPUs (AMD EPYC).", "r²SCAN+rVV10 relaxation of a slab, 5 runs (48 to 168 atoms): 50 to 445 s each on 16 vCPUs (AMD EPYC, Intel Xeon)."]}